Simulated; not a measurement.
{"formula": "Zn2GaSn", "space_group": "I-42d", "property": "plasma frequency and Fermi velocity", "method": {"name": "r²SCAN", "program": "The DFT code and BoltzTraP2 26.3.1", "known_error": "In our tests on 28 metals, its plasma frequencies missed the measured ones by 13% in the median and were mostly too high, most of all in the magnets Fe and FeSn, at 1.7 and 2.6 times the measured."}, "notes": ["BoltzTraP2 interpolated the bands from 335 irreducible k-points. The sums over the Fermi surface are at 300 K, without spin–orbit coupling. The plasma frequency is Drude's, unscreened. All electrons are taken to have one mean free path λ, which isn't calculated. Correlations that make electrons heavier are left out.", "The remaining notes are on the crystal's structure and ground state.", "r²SCAN puts grey tin, the reference for Sn, about 0.1 eV per atom too far below white tin, the metal (against the real difference in Mehl et al., arXiv:2010.07168). So a metal's formation energy can be about 0.1 eV too high for each Sn atom, as our fit to measured intermetallics also finds, with a wide scatter. That changes its energy above the hull only where elemental Sn is a competing phase."], "structure": {"cell": {"a": 4.418, "c": 16.585}, "sites": [["Zn", "8d", 0.1927, 0.25, 0.125], ["Ga", "4a", 0, 0, 0], ["Sn", "4b", 0, 0, 0.5]], "relaxed_in": "r²SCAN", "starting_structure": "a calculated one from the Alexandria database"}, "values": {"plasma_frequency_eV": 6.29, "rms_fermi_velocity_1e5_m_per_s": 9.95, "resistivity_times_mean_free_path_1e-16_ohm_m2": 13.6, "lowest_plasma_frequency_eV": 3.03, "highest_plasma_frequency_eV": 7.39, "resistivity_times_mean_free_path_along_best_axis_1e-16_ohm_m2": 10.0, "resistivity_times_mean_free_path_along_worst_axis_1e-16_ohm_m2": 48.8}, "ground_state": {"method": "r²SCAN", "program": "dft", "energy_above_hull_meV_per_atom": 112, "magnetic_order": "none"}, "notes_on_the_results": {"notes": ["The plasma frequency is 7.39 eV in the ab plane and 3.03 along c, with a root mean square of 6.29. On their own k-mesh, these sums have 0.31 states per eV and atom at the Fermi level.", "The resistivity times λ is 10.0 × 10⁻¹⁶ Ω m² in the ab plane and 48.8 along c, with a harmonic mean of 13.6."]}, "run_times": {"this_property": ["r²SCAN single point with band energies (8 atoms, 400 k-points, bands at 60 k-points): 39 s on 4 vCPUs (Intel Xeon).", "r²SCAN single point with band energies, 4 runs (8 atoms, 400 k-points): from 12 s (bands at 157 k-points) to 53 s (bands at 320 k-points) on 16 vCPUs (Intel Xeon), summing to 2.1 min.", "BoltzTraP2, band interpolation and Boltzmann transport, 3 runs (8 atoms, 6 bands): from 8 s (60 irreducible k-points) to 11 s (335 irreducible k-points) on 4 vCPUs (AMD EPYC), summing to 29 s.", "Together these used 38 vCPU-minutes."]}}